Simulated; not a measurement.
{"formula": "BaHfF6", "space_group": "Cmme", "property": "point defect", "of": {"defect": "interstitial F"}, "method": {"name": "r²SCAN supercell at one k-point, searched from several starting structures in PBEsol, relaxed in VASP, given its energies by single points in our DFT code, corrected for its size, and set against HSE06's band edges", "program": "VASP 6.6.1 for the supercells' structures, with our DFT code for their energies, our DFT code for the band edges and the permittivity, and pydefect 0.10.1 for the correction", "known_error": "This sort of defect wasn't checked systematically, but donors' levels deeper than 0.1 eV were 0.4 eV from measured ones on average, and anion vacancies' 0.6 eV; formation energies were 0.5 eV off for Schottky and Frenkel pairs, nearly all in halides, and a like calculation of neutral oxygen vacancies was 0.8 eV off. All those tests but the oxygen vacancies' had VASP's energies for the supercells, and not our DFT code's. The cells weren't relaxed again in our DFT code, which would usually change the energies only slightly. A capture's relaxation and emission peak are more sensitive to that."}, "notes": ["Charges from +1 to −1 were calculated, in a supercell of 96 atoms whose images lie 10.9 Å apart. There, at one mean-value k-point, away from Γ, VASP relaxed eleven defect structures with PBEsol, and then, with r²SCAN, the best at each charge that the defect held. A relaxation stops, often at its first step in the second functional, once it is predicted to gain under 4 meV more in the first or 8 meV in the second, and that gain is counted. One that runs out of steps may have up to 50 meV left. The size correction (after Kumagai and Oba) uses a static permittivity of 8.2 to 13.3 by axis.", "The remaining notes are on the crystal's structure and ground state.", "The gap of a halide in r²SCAN is typically 25 to 35% too narrow, by our tests.", "With spin–orbit coupling a gap in r²SCAN is usually too narrow, so it needn't be nearer the real one than the gap without."], "caution": "Some of these results are doubtful; see the notes after them.", "values": {"host_band_gap_eV": 9.53, "stable_charges": [1, 0, -1], "transition_levels": [{"charges": "+1/0", "above_valence_band_eV": 1.17, "below_conduction_band_eV": 8.35}, {"charges": "0/-1", "above_valence_band_eV": 2.43, "below_conduction_band_eV": 7.1}], "formation_energy_with_fermi_level_at_valence_band_top_eV": {"+1": 0.55, "0": 1.73, "-1": 4.15}, "formation_energy_with_fermi_level_in_mid_gap_eV": -0.61, "growth_for_these_energies": {"favours_the_defect": "most", "chemical_potentials_from_elements_at_0_K_eV": {"F": -1.09}, "in_equilibrium_with": ["F₂ gas at 1000 K and 1 bar"]}, "opposite_growth": {"chemical_potentials_from_elements_at_0_K_eV": {"F": -5.09}, "in_equilibrium_with": ["elemental Hf", "solid HfF₄ (structure by analogy)"], "adds_to_formation_energy_eV": 4.0}, "unpaired_electrons": {"+1": 0, "0": 1, "-1": 0}, "capture_of_a_carrier": {"charge_before": 0, "captures": "electron", "zero_phonon_line_eV": 7.1, "relaxation_energy_eV": null, "mean_phonon_energy_meV": null, "huang_rhys_factor": null, "classical_barrier_to_nonradiative_capture_eV": null, "emission_peak_if_radiative_eV": null, "emission_width_at_300_K_eV": null}}, "structure": {"cell": {"a": 7.578, "b": 11.487, "c": 5.459}, "sites": [["Ba", "4g", 0, 0.25, 0.4375], ["Hf", "4a", 0.25, 0, 0], ["F", "8m", 0, 0.0656, 0.1571], ["F", "16o", 0.1922, 0.1259, 0.7525]], "relaxed_in": "r²SCAN", "starting_structure": "a calculated one from the Materials Project"}, "ground_state": {"method": "r²SCAN", "program": "our DFT code", "energy_above_hull_meV_per_atom": 9, "magnetic_order": "none"}, "notes_on_the_results": {"notes": ["Aligned by the mean electrostatic potential, HSE06's valence-band top lies 1.04 eV below r²SCAN's, and its conduction-band bottom 0.51 eV above r²SCAN's, whose gap is 7.98 eV with the supercell's settings. These values leave out spin–orbit coupling, which narrows the ground state's gap by 0.13 eV. Unless it is said below, a deep level stays put while those edges move, so its depth changes by that edge's shift.", "The formation energies and levels are from single points in our DFT code with r²SCAN, at the same k-point, on the structures that VASP relaxed: the perfect cell's and the defect's at charges of +1, 0 and −1. The elements' energies are our DFT code's too, as the chemical potentials are. The structures, the spins, the orbitals that decide which states count and the relaxation that follows a capture are VASP's. So are r²SCAN's own gap and band edges above, and the energy by which the perfect crystal traps a carrier, which therefore compares only roughly with the energies here.", "At a charge of −1, it has 1 Hf at 2.03 Å, 2 F at 2.37 to 2.46 Å and 1 Ba at 2.75 Å, and one F atom has moved 1.0 Å away from it. At a charge of 0, with one unpaired electron and 94% of the atoms' spin on two F, it has 1 F at 1.92 Å and 1 Hf at 2.17 Å, and one F atom has moved 0.8 Å away from it. At a charge of +1, it has 2 F at 1.71 Å.", "From its element at 0 K, whatever else that would form, it costs 1.09 eV less.", "At a charge of 0 the defect can capture an electron from the conduction-band bottom, which frees 7.10 eV. The energy that the atoms then give to phonons is too sensitive to the small forces that were left on the initial structure, so it isn't given, and nor is what follows from it. Any error in HSE06's gap passes into these energies. The electron is taken from its band's edge, though by this method it first traps itself in this crystal, by 1.53 eV, which would lower the zero-phonon line by as much.", "F₂ is taken as no richer than at 1000 K and 1 bar, and all else is at 0 K. With the Fermi level less than 5.37 eV below the conduction-band bottom its energy is below zero, so it would form until it had pushed the Fermi level back.", "By this method, the last hole at a charge of +1 is bound hardly more deeply, if at all, than one that traps itself in the perfect crystal, which gains 2.17 eV with its self-interaction avoided. So it may belong or pass to the host, and that charge may not be stable. Each charge's spin was chosen at a k-point that splits degenerate levels, and in PBEsol unless another came close there, so a higher one may be the true one. Only its likeliest places were calculated, so a lower one may have been missed. Only the nearest neighbours are listed, so longer bonds may be left out. HSE06 often makes so wide a gap too narrow, by a few tenths of an eV or, in the widest, by over 2 eV, so levels may lie further from one edge or both than is given, and one just inside the true gap may be missed. The edges' error also passes into the formation energies of charged states, and of those with a shallow or localised carrier.", "The remaining notes are on the crystal's structure and ground state.", "The crystal lies 9 meV per atom above another structure of this formula, one built by analogy with a form of BaZrF₆, in space group P2_1/c."]}, "run_times": {"this_property": ["Our DFT code, r²SCAN single point (16 atoms, 48 k-points): 10 s on 4 vCPUs (AMD EPYC).", "Our DFT code, HSE06 single point with band energies (16 atoms, 36 k-points, bands at 4 k-points): 68 s on 16 vCPUs (AMD EPYC).", "Our DFT code, r²SCAN single point with band energies (16 atoms, 90 k-points, bands at 4 k-points): 14 s on 4 vCPUs (AMD EPYC).", "Our DFT code, r²SCAN DFPT Γ-point phonons, permittivity and Born charges with their ground state (16 atoms, 48 k-points, further k-points of its own for the field's response): 31 s on 16 vCPUs (AMD EPYC).", "pydefect, finite-size charge corrections, 14 runs: 2 to 3 s each on 4 vCPUs (AMD EPYC), summing to 36 s.", "Our DFT code, r²SCAN single point, 4 runs (1 k-point): from 43 s (97 atoms, charged cell) to 88 s (97 atoms, spin-polarised) on 4 vCPUs (Intel Xeon), summing to 3.8 min.", "Its runs, timed or not, include those on the perfect crystal, and any on an element, but not those behind its hull of competing phases."]}}